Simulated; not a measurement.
{"formula": "La2Ni2Ru", "space_group": "C2/c", "property": "Bader charges", "method": {"name": "r²SCAN, with Bader's analysis of the density", "program": "our DFT code", "known_error": "In our tests on over 100 crystals, our DFT code's and VASP's mean charges of an element differed by 0.01 e in the median, and by about 0.3 e at most, in perchlorates, where our DFT code's match a calculation with all the electrons."}, "notes": ["A Bader charge is not an oxidation state: in a salt it's usually smaller, and in an alloy it also counts how the atoms share the space.", "Our own script averages the atoms' charges, and gives any maximum of the density on a bond between two like atoms of a non-metal or metalloid to those atoms.", "Electrons between the atoms, as in an electride, count as an atom's unless the density has a maximum there."], "structure": {"cell": {"a": 8.435, "b": 5.736, "c": 8.448, "beta": 103.48}, "sites": [["La", "8f", 0.1589, 0.1165, 0.1566], ["Ni", "8f", 0.1179, 0.3749, 0.4986], ["Ru", "4e", 0, 0.6195, 0.25]], "relaxed_in": "r²SCAN", "starting_structure": "a calculated one from the Alexandria database"}, "values": {"mean_charges_e": {"La": 1.18, "Ni": -0.66, "Ru": -1.04}, "mean_basin_volumes_Å3": {"La": 21.9, "Ni": 16.5, "Ru": 22.5}}, "ground_state": {"method": "r²SCAN", "program": "our DFT code", "energy_above_hull_meV_per_atom": 45, "magnetic_order": "none"}, "run_times": {"this_property": ["Our DFT code, r²SCAN single point with Bader charges (10 atoms, 500 k-points): 29 s on 16 vCPUs (Intel Xeon)."]}}